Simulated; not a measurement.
{"formula": "PbClF", "space_group": "P4/nmm", "property": "lattice thermal conductivity", "of": {"temperature_K": 600}, "method": {"name": "the phonons' Boltzmann equation with three-phonon, four-phonon and isotope scattering, and wave-like tunnelling between branches, on forces from r²SCAN", "program": "The DFT code, phono3py 4.13 and FourPhonon 1.3, with our own scripts for the force constants", "known_error": "In our tests near 300 K, some in PBEsol, crystals that were too anharmonic for this method or had imaginary modes came out at 0.3 to 4 times the measured value."}, "notes": ["Wavevectors q are in the reciprocal axes of the conventional cell.", "The vibrations are calculated without spin–orbit coupling, which can shift them with such heavy atoms.", "The remaining notes are on the crystal's structure and ground state.", "Without spin–orbit coupling, the gap in r²SCAN of a halide of Tl or Pb is typically about 10% too narrow.", "With spin–orbit coupling a gap in r²SCAN is usually too narrow, so it needn't be nearer the real one than the gap without."], "caution": "Some of these results are doubtful; see the notes after them.", "values": {"conductivity_W_per_m_K": null}, "structure": {"origin_choice": 2, "cell": {"a": 4.108, "c": 7.262}, "sites": [["Pb", "2c", 0.25, 0.25, 0.2043], ["Cl", "2c", 0.25, 0.25, 0.6502], ["F", "2a", 0.75, 0.25, 0]], "relaxed_in": "r²SCAN", "starting_structure": "a measured one from the Crystallography Open Database"}, "ground_state": {"method": "r²SCAN", "program": "dft", "energy_above_hull_meV_per_atom": 0, "magnetic_order": "none"}, "notes_on_the_results": {"notes": ["The conductivity isn't settled, since at 600 K the calculated widths of its phonons are on average 26.2% of their frequencies, counting none as over 100%, and we trust this perturbation theory only up to 8%. Without four-phonon scattering, whose calculated rates are unsure once they are so high, the mean width would be 17.3%. The fitted force constants give no imaginary phonon.", "The solution itself came to 0.59 W/(m K), as a mean over directions. That and the figures below may be far off, and count as no values. In our tests, crystals that were too anharmonic mostly came out at 0.4 to 0.9 times their measured conductivities, but CuI at 4 times. The force constants were fitted to the forces in 108 randomly displaced supercells, with Born charges found by perturbation theory with r²SCAN.", "By direction, the solution came to 0.67 W/(m K) in the plane of a and b, and 0.44 along c.", "The heat capacity is 2.00 MJ/(m³ K). In displacements as large as classical thermal motion's, the cubic forces are 29% of the harmonic ones. The strongest bonds set that figure, which says little of a loosely held atom. Over all the modes, most of which carry little heat, the phonons' widths are on average 26.2% of their frequencies, and would be 17.3% without four-phonon scattering. Four-phonon collisions make 33% of the scattering of those that carry the heat.", "Half of the heat is carried by phonons below 42 cm⁻¹, and nine tenths below 187, in a spectrum that reaches 351. Half is carried by free paths of over 0.92 nm, in modes that hold 3.5% of the heat capacity. Half is carried by phonons that are faster than 1.6 km/s, and half by those that live longer than 0.78 ps. These medians follow whichever modes still carry the heat, so more scattering can raise them.", "By frequency, in steps of 25 cm⁻¹ from zero, the shares of the heat are 32, 22, 13, 7, 8, 5, 2, 2, 3 and 2%, with 4% above 250. By branch, counted from the lowest at each wavevector, the first 6 carry 15, 18, 24, 8, 7 and 2%, and the other 12 together 26%.", "These are the 8 modes with the largest shares of the heat on this mesh of 2,025 wavevectors, each with its number of equivalent wavevectors, its frequency, speed and lifetime, and their joint share: branch 3 at q = (1/15, 0, 0), ×4, 19 cm⁻¹, 3.4 km/s, 14 ps, 6.3%; branch 3 at q = (1/15, 0, 1/9), ×8, 24 cm⁻¹, 3.1 km/s, 5.5 ps, 3.4%; branch 1 at q = (1/15, 0, 1/9), ×8, 12 cm⁻¹, 1.5 km/s, 19 ps, 2.7%; branch 3 at q = (0, 0, 1/9), ×2, 15 cm⁻¹, 3.0 km/s, 15 ps, 2.4%; branch 1 at q = (1/15, 0, 0), ×4, 9 cm⁻¹, 1.6 km/s, 18 ps, 1.9%; branch 3 at q = (1/15, 1/15, 1/9), ×8, 31 cm⁻¹, 3.1 km/s, 3.0 ps, 1.6%; branch 3 at q = (1/15, 1/15, 0), ×4, 28 cm⁻¹, 3.4 km/s, 4.0 ps, 1.5%; branch 2 at q = (1/15, 0, 0), ×4, 11 cm⁻¹, 1.9 km/s, 11 ps, 1.4%. The modes nearest Γ also stand for the longer waves that the mesh misses, so their shares, and those of the lowest frequencies, depend on the mesh. The four-phonon rates are sampled at random, so the lifetime and share of a mode that is scattered mostly that way can be far off.", "It would be 28% higher without four-phonon scattering, the same with one isotope of each element, and the same by relaxation times, which treat every collision as resisting the flow. Tunnelling between modes gives 45% of it, or 0.27 W/(m K), which is left out of the shares of the heat above. Our own correction for the longest sound waves, which phono3py's mesh samples poorly, gives 6% of the conductivity. In grains of 100 nm, whose walls scatter every phonon, it is 0.57 W/(m K), or 97% as much. That includes 0.27 W/(m K) of tunnelling, which was calculated again with the walls' scattering added to the modes' widths. Of the heat in those grains, tunnelling aside, half is carried below 48 cm⁻¹ and nine tenths below 195, and the lowest three branches carry 53%. With tunnelling, the conductivity within such a grain is 0.64 W/(m K) along a, 0.64 along b and 0.42 along c. Tunnelling isn't calculated again for the mean values without four-phonon scattering and with one isotope of each element, but is held at 0.27 W/(m K).", "By the fitted force constants, the lowest optical mode at Γ is 44 cm⁻¹, moving the atoms mostly perpendicular to c, with 100% of its kinetic energy on Pb; and the lowest mode of the waves that double the cell, at Z, is 23 cm⁻¹, moving the atoms mostly perpendicular to c, with 95% of its kinetic energy on Pb. Under 40 cm⁻¹ the fit can be off by tens of cm⁻¹, and can hide a weak instability. A mode can be low because its atoms are heavy, so these shares needn't show which atom is held most loosely.", "At 600 K its phonons are strongly damped. Heat then also shifts their frequencies, which is left out, and can change the value by a third or more.", "A separate calculation of its harmonic spectrum, by frozen waves, found no imaginary mode at its own wavevectors."]}, "run_times": {"this_property": ["Drawing of randomly displaced supercells: 1 s on 4 vCPUs (AMD EPYC).", "r²SCAN single point, 112 runs: from 6 s (18 atoms, 6 k-points) to 23 s (30 atoms, 2×2×2 k-mesh) on 4 vCPUs (AMD EPYC), summing to 23 min.", "r²SCAN DFPT permittivity and Born charges with their ground state (6 atoms, 72 k-points, further k-points of its own for the field's response): 11 s on 4 vCPUs (AMD EPYC).", "phono3py and FourPhonon, phonon Boltzmann transport with three-phonon scattering and randomly sampled four-phonon processes, after a fit of force constants to given forces (6 atoms, 2,025 three-phonon q-points): 3.7 min on 16 vCPUs (Intel Xeon).", "Together these used 2.6 vCPU-hours."]}}